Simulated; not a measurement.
{"formula": "Ta2O5", "space_group": "C2", "property": "effective masses", "method": {"name": "r²SCAN without spin–orbit coupling or phonons, as the bare bands' conductivity masses, averaged over each edge's carriers at 300 K", "program": "The DFT code and BoltzTraP2 26.3.1", "known_error": "In our tests against HSE06 with spin–orbit coupling, r²SCAN's mean masses were 8% off for the electrons of 12 semiconductors and 13% off for the holes of nine, which were mostly too light."}, "notes": ["A carrier's mass is the harmonic mean over directions.", "The distance to the next band is the least at one k-point, among the states within 0.1 eV of the edge.", "Coordinates of k are in the reciprocal axes of the conventional cell.", "The remaining notes are on the crystal's structure and ground state.", "The gap in r²SCAN is typically 20 to 30% too narrow, by our tests."], "caution": "The crystal's structure or ground state is in some doubt; see the notes after the results.", "values": {"electron_mass_mₑ": 1.2, "electron_masses_by_direction_mₑ": {"at 8° from the normal to the ab plane": 0.86, "along b": 1.0, "at 8° from a": 2.5}, "electron_density_of_states_mass_mₑ": 2.0, "effective_density_of_conduction_states_at_300_K_per_cm3": 7e+19, "conduction_bottom_at": "zone-boundary point k = (0.5, 0.5, 0)", "distance_to_the_next_conduction_band_eV": 1.16, "hole_mass_mₑ": 1.1, "hole_masses_by_direction_mₑ": {"at 4° from the normal to the bc plane": 0.46, "at 4° from c": 2.4, "along b": 4.4}, "hole_density_of_states_mass_mₑ": 1.7, "effective_density_of_valence_states_at_300_K_per_cm3": 5.4e+19, "valence_top_at": "Γ", "distance_to_the_next_valence_band_eV": 0.86}, "structure": {"cell": {"a": 6.028, "b": 5.129, "c": 5.768, "beta": 118.21}, "sites": [["Ta", "4c", 0.1906, 0, 0.7938], ["O", "2a", 0, 0.7608, 0], ["O", "4c", 0.0751, 0.3295, 0.8522], ["O", "4c", 0.1751, 0.9763, 0.4597]], "relaxed_in": "r²SCAN", "starting_structure": "a calculated one from the Materials Project"}, "ground_state": {"method": "r²SCAN", "program": "dft", "energy_above_hull_meV_per_atom": 413, "magnetic_order": "none"}, "notes_on_the_results": {"notes": ["The remaining notes are on the crystal's structure and ground state.", "The crystal lies 413 meV per atom above another structure of this formula, one built by analogy with a form of Nb₂O₅, in space group C2/c."]}, "run_times": {"this_property": ["r²SCAN single point with band energies, 5 runs (7 atoms, 128 k-points): from 11 s (bands at 268 k-points) to 15 s (bands at 294 k-points) on 4 vCPUs (AMD EPYC), summing to 64 s.", "BoltzTraP2, band interpolation and Boltzmann transport (7 atoms, 3 bands, 711 irreducible k-points): 17 s on 4 vCPUs (AMD EPYC).", "Together these used 5.4 vCPU-minutes."]}}